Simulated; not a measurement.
{"formula": "YTiMnGe2", "space_group": "I-4m2", "property": "electric field gradients and quadrupole couplings", "method": {"name": "r²SCAN", "program": "dft", "known_error": "In our tests on 74 crystals, none a known magnet or with a U, 83 quadrupole couplings lay typically 10% from the measured ones, but small ones can be far off, and in four salts with nearly degenerate d orbitals Fe's Mössbauer splittings were mostly 1.6 to 3 times too large."}, "notes": ["The gradients are for atoms at rest. Vzz is the tensor's principal value of largest size. A coupling is the size of eQVzz/h, for the isotope's tabulated quadrupole moment Q (Stone, IAEA, INDC(NDS)-0833, 2021).", "The gradients are those of the magnetic state, whose order, uneven filling of the orbitals or slight distortion can give a site a gradient or an asymmetry that the structure's symmetry forbids. Where it makes a site's atoms differ, the largest is given. An NQR line leaves out the hyperfine field of that order, which would split it.", "The remaining notes are on the crystal's structure and ground state.", "r²SCAN can give a metal moments that are too large, or that the real one lacks, and can choose the wrong order."], "caution": "Some of these results are doubtful; see the notes after them.", "values": {"sites": {"Y": {"Vzz_1e21_V_per_m2": -3.34, "asymmetry": 0.0}, "Ti": {"Vzz_1e21_V_per_m2": 0.78, "asymmetry": 0.0, "isotope": "49Ti", "quadrupole_coupling_size_MHz": 4.67, "highest_NQR_line_MHz": 1.0}, "Mn": {"Vzz_1e21_V_per_m2": 2.66, "asymmetry": 0.0, "Vzz_axis": "along c", "isotope": "55Mn", "quadrupole_coupling_size_MHz": 21.2, "highest_NQR_line_MHz": 6.36}, "Ge": {"Vzz_1e21_V_per_m2": 7.94, "asymmetry": 0.88, "isotope": "73Ge", "quadrupole_coupling_size_MHz": 37.6, "highest_NQR_line_MHz": 5.86}}}, "structure": {"cell": {"a": 4.029, "c": 11.423}, "sites": [["Y", "2a", 0, 0, 0], ["Ti", "2c", 0, 0.5, 0.25], ["Mn", "2d", 0, 0.5, 0.75], ["Ge", "4e", 0, 0, 0.3894]], "relaxed_in": "r²SCAN", "starting_structure": "a calculated one from the Alexandria database"}, "ground_state": {"method": "r²SCAN", "program": "dft", "energy_above_hull_meV_per_atom": 54, "magnetic_order": "antiferromagnetic"}, "notes_on_the_results": {"notes": ["By Löwdin's projections, Mn's d orbitals hold 5.68 electrons, and dxy + dx²−y² − (dxz + dyz)/2 − dz² is +0.08, with z along the axis of Vzz. These counts move charge from anions to cations, so they compare only between sites with like neighbours, and to about 0.03 electron. A positive imbalance makes Vzz more positive, but uneven p orbitals, which aren't counted, often outweigh it.", "At Y, Ti and Ge, a coarser mesh of k-points may change the gradient by up to a quarter, or by 0.04 × 10²¹ V/m² where it is small.", "Where the asymmetry is near 1, Vzz's sign and axis say little."]}, "run_times": {"this_property": ["r²SCAN single point with electric field gradients, 2 runs (10 atoms, spin-polarised): 30 s (968 k-points) and 49 s (2,000 k-points) on 16 vCPUs (AMD EPYC).", "r²SCAN single point (10 atoms, 432 k-points, spin-polarised): 72 s on 4 vCPUs (AMD EPYC).", "Together these used 26 vCPU-minutes."]}}